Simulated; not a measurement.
{"formula": "Sr2N2Cl", "space_group": "C2/c", "property": "band gap", "method": {"name": "HSE06, without phonons or spin–orbit coupling", "program": "dft", "known_error": "We have no test on such magnets, and in our tests on 44 magnetic insulators of 3d metals HSE06 missed the measured gap by 0.7 eV on average."}, "notes": ["Whether the gap is direct is judged in the zone of the magnetic cell, which is twice as large as the crystal's primitive cell and folds its bands.", "The remaining notes are on the crystal's structure and ground state.", "r²SCAN can choose the wrong magnetic order, or give one to a crystal that really has none."], "caution": "The crystal's structure or ground state is in some doubt; see the notes after the results.", "structure": {"cell": {"a": 14.647, "b": 4.108, "c": 6.825, "beta": 102.7}, "sites": [["Sr", "8f", 0.1479, 0.2032, 0.1575], ["N", "8f", 0.222, 0.3587, 0.5273], ["Cl", "4e", 0, 0.7354, 0.25]], "relaxed_in": "r²SCAN", "starting_structure": "a calculated one from the Alexandria database"}, "values": {"band_gap_eV": 1.0, "gap_type": "indirect", "least_direct_gap_eV": 1.2, "sizes_of_the_largest_moments_within_atomic_spheres_μB": {"N": 0.14}}, "ground_state": {"method": "r²SCAN", "program": "dft", "energy_above_hull_meV_per_atom": 15, "band_gap_eV": 0.16, "magnetic_order": "antiferromagnetic"}, "notes_on_the_results": {"notes": ["The remaining notes are on the crystal's structure and ground state.", "In its magnetic order, a distortion shifts atoms by up to 0.01 Å, which is averaged out in the structure that is given."]}, "run_times": {"this_property": ["HSE06 single point with band energies, 4 runs (20 atoms, 18 k-points, spin-polarised): from 75 s (bands at 9 k-points) to 3.2 min (bands at 15 k-points) on 16 vCPUs, summing to 8.0 min."]}}